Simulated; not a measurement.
{"series": "Loss of PMe3 from MMe3(PMe3) as a neutral molecule, in the gas", "what_changes": "the central atom, M", "about": "These values are gathered from the members' own records, and the series may have further members that aren't given here. A pair of members is compared in the methods that have both. The methods disagree on it if two put it in opposite orders, each by more than any stated margin, and it's otherwise too close to tell if one is within that margin. Signs are counted likewise. A percentage is null where the mean size is within the margin. Agreement between methods doesn't show that they're right.", "quantities": [{"quantity": "the reaction's enthalpy at 298 K, in kJ/mol", "methods_and_checks": ["Single points, in Gaussian bases, on PBE0-D3(BJ) structures, with shared vibrational and spin–orbit terms. CCSD(T) is in a triple-zeta basis, with MP2's correction to quadruple zeta. A member may never have been made. The check that follows covers only the members that are marked as within it. On 25 measured binding enthalpies of neutral ligands (mostly CO on transition metals, and amines and ethers on group 13), ωB97M-V is off by a mean of 13 kJ/mol (12%), and misses the marks that were set beforehand."], "members": [{"member": "AuMe3(PMe3)", "note": "It's within the check.", "ωB97M-V": 176.2, "PBE0-D3(BJ)": 181.9, "r²SCAN-D4": 178.9, "ωB97M(2)": 183.5, "CCSD(T)": 173.2}, {"member": "BMe3(PMe3)", "note": "It's within the check.", "ωB97M-V": 68.1, "PBE0-D3(BJ)": 84.4, "r²SCAN-D4": 76.3, "ωB97M(2)": 71.8, "CCSD(T)": 72.7}, {"member": "AlMe3(PMe3)", "note": "It's within the check.", "ωB97M-V": 84.0, "PBE0-D3(BJ)": 97.4, "r²SCAN-D4": 93.9, "ωB97M(2)": 84.7, "CCSD(T)": 86.4}, {"member": "GaMe3(PMe3)", "note": "It's within the check.", "ωB97M-V": 68.3, "PBE0-D3(BJ)": 78.9, "r²SCAN-D4": 77.7, "ωB97M(2)": 72.1, "CCSD(T)": 72.6}, {"member": "InMe3(PMe3)", "note": "It's within the check.", "ωB97M-V": 65.9, "PBE0-D3(BJ)": 73.3, "r²SCAN-D4": 71.1, "ωB97M(2)": 68.8, "CCSD(T)": 67.8}], "agreement": {"margin": 4.0, "all methods": {"on_each_member's_sign": {"agree": 5, "disagree": 0}, "on_each_pair's_order": {"agree": 7, "disagree": 0, "too_close_to_tell": 3}}, "PBE0-D3(BJ) against ωB97M-V": {"on_each_member's_sign": {"agree": 5, "disagree": 0}, "on_each_pair's_order": {"agree": 7, "disagree": 0, "too_close_to_tell": 3}, "mean_difference": 10.7, "mean_absolute_difference_as_percent_of_the_mean_size": 11.5, "mean_absolute_difference_in_changes_between_members_as_percent_of_their_mean_size": 11.5}, "r²SCAN-D4 against ωB97M-V": {"on_each_member's_sign": {"agree": 5, "disagree": 0}, "on_each_pair's_order": {"agree": 7, "disagree": 0, "too_close_to_tell": 3}, "mean_difference": 7.08, "mean_absolute_difference_as_percent_of_the_mean_size": 7.7, "mean_absolute_difference_in_changes_between_members_as_percent_of_their_mean_size": 7.9}, "ωB97M(2) against ωB97M-V": {"on_each_member's_sign": {"agree": 5, "disagree": 0}, "on_each_pair's_order": {"agree": 7, "disagree": 0, "too_close_to_tell": 3}, "mean_difference": 3.68, "mean_absolute_difference_as_percent_of_the_mean_size": 4.0, "mean_absolute_difference_in_changes_between_members_as_percent_of_their_mean_size": 6.0}, "CCSD(T) against ωB97M-V": {"on_each_member's_sign": {"agree": 5, "disagree": 0}, "on_each_pair's_order": {"agree": 7, "disagree": 0, "too_close_to_tell": 3}, "mean_difference": 2.04, "mean_absolute_difference_as_percent_of_the_mean_size": 3.5, "mean_absolute_difference_in_changes_between_members_as_percent_of_their_mean_size": 7.4}}}, {"quantity": "the length of the bond that breaks, in Å", "methods_and_checks": ["Relaxed in PBE0-D3(BJ), in the DFT code. On 33 measured gas-phase bond lengths, PBE0-D3(BJ) is off by a mean of 0.009 Å (0.5%), and passes the marks that were set beforehand."], "members": [{"member": "AuMe3(PMe3)", "PBE0-D3(BJ)": 2.329}, {"member": "BMe3(PMe3)", "PBE0-D3(BJ)": 1.961}, {"member": "AlMe3(PMe3)", "PBE0-D3(BJ)": 2.485}, {"member": "GaMe3(PMe3)", "PBE0-D3(BJ)": 2.486}, {"member": "InMe3(PMe3)", "PBE0-D3(BJ)": 2.715}]}]}